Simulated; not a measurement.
{"property": "binding of a point defect to a dislocation", "host": "SiC", "host_structure": "4H", "dislocation": "threading edge (a-type) dislocation", "burgers_vector": "1/3⟨11-20⟩, 3.08 Å long", "line": "[0001]", "glide_plane": "{1-100}", "form": "a bonding from a further search", "defect": "Fe in place of Si", "series": ["Substitutes for Si, and its vacancy, at the threading edge (a-type) dislocation in 4H-SiC, by defect", "Fe in place of Si at the dislocations of 4H-SiC, by dislocation"], "definition": "The defect's energy in the perfect crystal less that at its best place found at the core, each over the same cell without it, so that a positive value means attraction. The defect is defined by the atoms added and removed, and may take any shape. The main value has the Fermi level at the middle of each method's own gap, and on each side the charge that HSE06 makes stable there, among those found. The cores' own bands keep their filling.", "cell": "A periodic cell of 480 atoms, 10.1 Å long along the line, has two straight dislocations of opposite sign. Each lies 14 Å from the nearest other, and the cell was strained to cancel its mean stress, except along the line. One dislocation takes the defect.", "method": "Plane-wave PAW DFT in our DFT code, at 0 K, with no vibrations or spin–orbit coupling. Every run has a cutoff of 330 eV (the middle of its fade, and below the program's default for many elements) and Gaussian smearing of 0.01 eV. r²SCAN relaxed the structures, at its own lattice. The values in HSE06 and a dielectric-dependent r²SCAN hybrid (15.1% exact exchange, which is 1/ε∞ in r²SCAN) are single points on those. Each supercell's energy follows our DFT code's search for lower electronic states, magnetic ones included. The reference is a perfect supercell of 480 atoms with the same length along the line. Forces are under 0.02 eV/Å, at the k-point (¼, ¼, ¼). Charged cells have Kumagai and Oba's correction, with r²SCAN's static permittivity (a mean of 10.0), and the two cells are aligned by the potential at the atoms farthest from the cores. A charge counts only where our own test finds its carriers bound to the defect, and not spread through the cell or along a core. A carrier that only a hybrid's own relaxation would trap is missed.", "search": "At the core the learned potential PET-OMat made 74 relaxations, from unlike sites and from random leaps. At each charge of the main search another learned potential relaxed 54 starts. DFT relaxed 16 structures: the lowest of those and some sites picked for their strain or bonding, and at other charges its own lowest. The perfect crystal was searched likewise, with 10 in DFT. At the charge +1 in the perfect crystal, HSE06 was also run on a structure of higher spin (4 C at 1.93 Å), which in r²SCAN has 3 μB and lies 0.09 eV above the best. Each hybrid that ran at that charge takes the lower of the two, which in HSE06 is that structure.", "known_errors": "This kind of calculation missed its small check against measurements. In Si, r²SCAN binds neutral O 44% and neutral B 90% more strongly than measured, and neutral Au 53% more weakly, though measurements average over sites. A weaker check of sites, mostly against images of nitride alloys, passed with 9 of 10: in eight cases in GaN, AlN and diamond (four from one experiment) r²SCAN puts the solute on the observed side of the core, as its size alone would, and in GaN it picks the dislocation that gathers more Al, but not the one that gathers more Mg. Binding energies in other hosts, and the charge levels, are unchecked. In 15 repeats, a cell with 1.8 times the atoms changed r²SCAN's binding by 0.025 eV (3%) on average, and by up to 0.08 eV (20%) for a charged dopant in GaAs. In 5, a longer line changed it by 0.016 eV (1%) on average. In 29 random cases, two searches from different seeds, one twice as wide and neither with exchanges of atoms, gave main values within 0.05 eV in 25. For a vacancy and an interstitial in SiC they differed by 0.6 and 0.7 eV (19 and 66%). In 6 cases the energy at some charge differed by over 0.1 eV, so the other charges and the levels are less sure. On 67 bindings in 14 semiconductors, r²SCAN in VASP differed by 0.024 eV (2%) on average, and at most by 0.18 eV (43%), for Cu in InP. That leaves out five in which VASP ended in another spin state, and those in which it gave no value. In 58 tests of r²SCAN, PBEsol and RPBE on small cells, these settings gave forces within 0.5% of those at 600 eV with the default cores.", "doubts": ["Some of these results are doubtful; see the notes after them."], "charge": {"at_the_core": -1, "in_the_perfect_crystal": -1}, "binding_energy_eV": {"r²SCAN": 2.42, "HSE06": 2.34, "dielectric-dependent r²SCAN hybrid": 2.35}, "agreement": "All find attraction. They span 0.08 eV, or 3% of their mean size.", "by_charge": {"+2": {"r²SCAN at the core": "3 C at 1.76–1.95 Å, 2.0 μB, but not stable while the clean core is neutral, so the core itself may hold these carriers", "r²SCAN in the perfect crystal": "4 C at 1.88 Å, 2.0 μB, and metastable, as freeing carriers to a band gains 0.05 eV"}, "+1": {"r²SCAN at the core": "3 C at 1.80–1.98 Å, 3.0 μB, but not stable while the clean core is neutral, so the core itself may hold these carriers", "r²SCAN in the perfect crystal": "4 C at 1.88–1.89 Å, 1.0 μB"}, "0": {"r²SCAN at the core": "3 C at 1.84–2.26 Å, 2.0 μB", "r²SCAN in the perfect crystal": "4 C at 1.96–1.97 Å, 4.0 μB", "binding_eV": {"r²SCAN": 2.73, "HSE06": 2.78}}, "−1": {"r²SCAN at the core": "3 C at 1.90–2.25 Å, 3.0 μB", "r²SCAN in the perfect crystal": "4 C at 2.00 Å, 5.0 μB", "binding_eV": {"r²SCAN": 2.42, "HSE06": 2.34}}, "−2": {"r²SCAN at the core": "2 C + 1 Si at 1.85–2.37 Å, 2.0 μB, but not stable while the clean core is neutral, so the core itself may hold these carriers", "r²SCAN in the perfect crystal": "4 C at 2.02–2.03 Å, 4.0 μB"}}, "charge_levels": {"about": "Transitions between the charges that count, in eV above the perfect crystal's valence edge, so with no shallow, hydrogen-like ones. HSE06 has only the charges that r²SCAN makes stable, or nearly so, in or near its gap, at the core or in the crystal. The core's are given only within the window in which the clean core stays neutral, as judged by the clean array's bands and by opening or forming a bond to trap two carriers, with like trials of one. Here it's narrowed by a deeper trap, which separate runs found by relaxing a guest's charged form without the guest.", "r²SCAN": {"crystal's_gap": 2.61, "in_the_perfect_crystal": {"+1/0": 0.52, "0/−1": 0.84}, "window": [0.69, 1.22], "at_the_core": {"0/−1": 1.14}, "binding_eV_with_the_Fermi_level_at_the_window's_ends": [2.73, 2.42]}, "HSE06": {"crystal's_gap": 3.14, "in_the_perfect_crystal": {"+2/+1": 0.02, "+1/0": 0.48, "0/−1": 0.87, "−1/−2": 2.86}, "window": [0.97, 1.71], "at_the_core": {"0/−1": 1.31}, "binding_eV_with_the_Fermi_level_at_the_window's_ends": [2.68, 2.34]}}, "by_place": {"about": "r²SCAN's binding at each unlike place that it relaxed, with the charge 0 there and in the perfect crystal. The crystal has hexagonal and cubic sites, and the reference is the lower, so a place of the other sort includes their difference.", "columns": ["x from the core's middle (Å)", "y", "the clean site's volume (% over the crystal's)", "nearest atoms", "binding (eV)"], "rows": [[0.6, -0.6, 36.3, "3 C at 1.84–2.26 Å, with 2 μB, for 4 in the crystal", 2.73], [-0.1, -0.1, 36.3, "2 C + 1 Si at 1.78–2.34 Å, with 0 μB, for 4 in the crystal", 2.36], [0.3, 1.6, 14.7, "3 C at 1.79–1.97 Å, with 2 μB, for 4 in the crystal", 2.19], [-1.1, 2.8, -9.8, "4 C at 1.73–1.92 Å, with 2 μB, for 4 in the crystal", 1.09], [1.5, 1.1, 13.6, "3 C + 1 Si at 1.90–2.26 Å", 0.87], [-5.7, 8.9, 0.4, "4 C at 1.94–1.97 Å", 0.08, "between the dislocations"]]}, "structures_in_r²SCAN": {"about": "Of the main states. Atoms are given in Å from the guest, with z along the line, and at the core y normal to {1-100}. The crystal's nearest neighbours are 1.89 Å apart. A Löwdin charge depends on its basis, and suits only a comparison of the two places.", "clean_core": {"period_ang": 10.08, "in_10.08_ang_of_line": {"rings_of_3_4_5_or_7_atoms": {"4": 1, "5": 2, "7": 2}, "atoms_without_their_four_usual_neighbours": {"C bonded to 1 C and 3 Si": 2, "C bonded to 3 Si": 3, "Si bonded to 3 C": 3, "Si bonded to 3 C and 1 Si": 2}}, "shortest_and_longest_bonds_ang": {"Si–C": [1.74, 2.07], "Si–Si": [2.21, 2.21], "C–C": [1.63, 1.63]}, "least_and_greatest_bond_angle_deg": [81, 135]}, "at_the_core": {"ang_from_the_core's_middle": 0.9, "side": "away from the extra half-plane (stretched)", "clean_site's_Voronoi_volume_percent_over_the_crystal's": 36.3, "clean_site's_neighbours": {"C": 3}, "electron's_potential_energy_at_the_clean_site_over_the_far_atoms'_eV": -0.25, "nearest_atoms": "3 C at 1.90–2.25 Å", "ang_off_its_site": 0.58, "host_atoms_that_moved_over_0.3_bonds": 0, "Lowdin_charge_e": 1.22, "moment_added_to_the_cell_muB": 3.0, "guest's_Hirshfeld_moment_muB": 3.3, "charge_correction_eV": 0.06, "atoms": ["Fe 0.00 0.00 0.00", "C 0.49 -0.33 1.81", "C -0.11 -2.09 -0.71", "C 2.04 0.67 -0.69", "Si -0.25 2.51 -0.01", "C -2.38 0.73 -0.67", "C -0.31 2.52 1.81", "Si -0.01 -2.03 2.45", "Si 2.07 0.59 2.41", "Si 1.90 0.62 -2.54", "Si -0.12 -2.01 -2.57", "Si 1.48 -2.97 -0.08"]}, "in_the_perfect_crystal": {"nearest_atoms": "4 C at 2.00 Å", "ang_off_its_site": 0.0, "host_atoms_that_moved_over_0.3_bonds": 0, "Lowdin_charge_e": 1.37, "moment_added_to_the_cell_muB": 5.0, "guest's_Hirshfeld_moment_muB": 3.66, "charge_correction_eV": 0.07, "atoms": ["Fe 0.00 0.00 0.00", "C 0.00 0.00 2.00", "C 1.63 -0.94 -0.67", "C 0.00 1.89 -0.67", "C -1.63 -0.94 -0.67", "Si 3.08 -0.01 0.00", "Si -3.08 -0.01 0.00", "Si 1.53 2.67 0.00", "Si 1.55 -2.66 0.00", "Si -1.53 2.67 0.00", "Si -1.55 -2.66 0.00", "Si 1.55 -0.89 -2.51", "Si -1.55 -0.89 -2.51", "Si 0.00 1.79 -2.51", "Si -1.53 -0.88 2.53", "Si 1.53 -0.88 2.53", "Si 0.00 1.77 2.53"]}}, "notes_on_the_results": {"doubts": ["In r²SCAN the clean cell would itself take up charge at that Fermi level, so the neutral line isn't the true reference there.", "The cell's two cores are bonded differently, and the defect's has more dangling bonds than the other, so a better rebuilt core would probably bind less."]}, "run_times": ["r²SCAN relaxation of the host alone in the dipole's cell, with a search for lower electronic states, in our DFT code (480 atoms): 604 s on 16 vCPUs (AMD EPYC).", "a search of a defect's sites and shapes, with the learned potential PET-OMat, 2 runs (480 atoms): 269 to 430 s each on 16 vCPUs (AMD EPYC).", "r²SCAN relaxation of the defect in the dipole's cell, with a search for lower electronic states, in our DFT code, 16 runs (480 atoms): 27 to 74 s each on one H100.", "relaxations with a learned potential, and not DFT, 10 runs (480 atoms): 3 to 17 s each on one shared H100.", "r²SCAN relaxation of the host after the guest has left, in the dipole's cell, with a search for lower electronic states, in our DFT code, 4 runs (480 atoms): 20 to 47 s each on one H100.", "HSE06 single point of the defect in the dipole's cell, with a search for lower electronic states, in our DFT code, 5 runs (480 atoms): 47 to 61 s each on one H100.", "HSE06 single point of the host alone in the dipole's cell, with a search for lower electronic states, in our DFT code (480 atoms): 24 s on one H200.", "r²SCAN relaxation of carriers that the clean core traps, in the dipole's cell, with a search for lower electronic states, in our DFT code, 13 runs (480 atoms): 650 to 3,974 s each on 16 vCPUs (AMD EPYC, Intel Xeon).", "HSE06 single point of carriers that the clean core traps, in the dipole's cell, with a search for lower electronic states, in our DFT code, 2 runs (480 atoms): 26 to 27 s each on one H200.", "HSE06 single point of carriers that the clean core traps, in the dipole's cell, with a search for lower electronic states, in our DFT code, 4 runs (480 atoms): 965 to 1,802 s each on 16 vCPUs (AMD EPYC, AMD EPYC 9755, Intel Xeon).", "r²SCAN relaxation of the host after the guest has left, in the dipole's cell, with a search for lower electronic states, in our DFT code (480 atoms): 831 s on 16 vCPUs (Intel Xeon).", "dielectric-dependent r²SCAN hybrid single point of the defect in the dipole's cell, with a search for lower electronic states, in our DFT code (480 atoms): 59 s on one H100.", "dielectric-dependent r²SCAN hybrid single point of the host alone in the dipole's cell, with a search for lower electronic states, in our DFT code (480 atoms): 31 s on one H200.", "r²SCAN relaxation of the host alone in the perfect supercell, with a search for lower electronic states, in our DFT code (480 atoms): 204 s on 16 vCPUs (AMD EPYC).", "r²SCAN relaxation of the defect in the perfect supercell, with a search for lower electronic states, in our DFT code, 10 runs (480 atoms): 25 to 73 s each on one H100.", "HSE06 single point of the defect in the perfect supercell, with a search for lower electronic states, in our DFT code, 6 runs (480 atoms): 41 to 179 s each on one H100.", "HSE06 single point of the host alone in the perfect supercell, with a search for lower electronic states, in our DFT code (480 atoms): 27 s on one H100.", "dielectric-dependent r²SCAN hybrid single point of the defect in the perfect supercell, with a search for lower electronic states, in our DFT code (480 atoms): 61 s on one H100.", "dielectric-dependent r²SCAN hybrid single point of the host alone in the perfect supercell, with a search for lower electronic states, in our DFT code (480 atoms): 33 s on one H100."]}